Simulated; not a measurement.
{"formula": "ThP2O7", "space_group": "Pa-3", "property": "Seebeck coefficient against doping and temperature", "of": {"carriers": "electrons"}, "method": {"name": "Boltzmann equation at a constant relaxation time, on HSE06's bands with spin–orbit coupling, as our own script fitted them to its levels and r²SCAN's", "program": "The DFT code and BoltzTraP2 26.3.1", "known_error": "In our only tests with gaps over 1 eV in r²SCAN, on three oxides and TiCoSb, whose gaps reach 2.2 eV, it fell short of all 14 measured coefficients, typically by a third. Our checks add no k-points between the lines that a note describes, so a value can occasionally be off by several times what they show, above all where many bands cross near an edge, as in a supercell."}, "notes": ["Each mass is that of one parabolic band with as many electrons and the same conductivity or Seebeck coefficient. The Seebeck mass is null where no such band was found.", "While one sign of carrier conducts, the coefficient depends on how the relaxation time changes with energy, and not on its length. The second set of values has scattering in proportion to the density of states, which in doped crystals missed measurements by more, nearly always falling short, and sometimes had the wrong sign.", "The highest power factor is sought among the dopings of 10¹⁷ to 10²¹ per cm³ that give the coefficient the carriers' own sign, and leave the Fermi level within 0.5 eV of the gap.", "Doping only moves the Fermi level in the static crystal's bands, which is crude at 10²¹ per cm³. Phonon drag and polarons are left out, and whether the crystal can be so doped or so heated isn't calculated.", "The remaining notes are on the crystal's structure and ground state.", "A real form can lie above another if it is made at high pressure or temperature. DFT can also misrank two forms, as r²SCAN puts rutile above anatase, and hcp Co above bcc.", "The gap in r²SCAN is typically 20 to 30% too narrow, by our tests."], "structure": {"cell": {"a": 8.983}, "sites": [["Th", "4a", 0, 0, 0], ["P", "8c", 0.3988, 0.3988, 0.3988], ["O", "4b", 0.5, 0.5, 0.5], ["O", "24d", 0.0557, 0.7392, 0.4291]], "relaxed_in": "r²SCAN", "starting_structure": "a calculated one from the Materials Project"}, "values": {"net_doping_per_cm3": [1e+18, 1e+19, 1e+20, 1e+21], "seebeck_coefficient_microvolt_per_K": {"300 K": [-409, -217, -68, 14], "600 K": [-494, -298, -120, -4], "900 K": [-551, -354, -169, -34]}, "seebeck_coefficient_with_scattering_by_density_of_states_microvolt_per_K": {"300 K": [-365, -177, -39, 68], "600 K": [-447, -251, -76, 54], "900 K": [-501, -304, -119, 24]}, "conductivity_over_relaxation_time_1e18_per_ohm_m_s": {"300 K": [0.053, 0.53, 5.0, 16], "600 K": [0.05, 0.5, 4.5, 14], "900 K": [0.039, 0.38, 3.3, 12]}, "fermi_level_above_the_conduction_band_bottom_eV": {"300 K": [-0.06, 0.01, 0.14, 0.45], "600 K": [-0.17, -0.05, 0.12, 0.39], "900 K": [-0.32, -0.14, 0.07, 0.32]}, "conductivity_mass_in_electron_masses": {"300 K": [0.53, 0.53, 0.56, 1.8], "600 K": [0.56, 0.57, 0.62, 2.0], "900 K": [0.73, 0.74, 0.85, 2.4]}, "seebeck_mass_in_electron_masses": {"300 K": [0.52, 0.52, 0.5, null], "600 K": [0.5, 0.5, 0.49, null], "900 K": [0.52, 0.52, 0.52, 0.38]}, "highest_power_factor_over_relaxation_time_1e10_W_per_m_K2_s": {"300 K": 2.9, "600 K": 6.9, "900 K": 9.4}, "doping_at_that_power_factor_per_cm3": {"300 K": 3e+19, "600 K": 6e+19, "900 K": 9e+19}, "seebeck_coefficient_at_that_power_factor_microvolt_per_K": {"300 K": -135, "600 K": -155, "900 K": -175}, "gap_of_these_bands_eV": 7.34}, "ground_state": {"method": "r²SCAN", "program": "dft", "energy_above_hull_meV_per_atom": 19, "magnetic_order": "none"}, "notes_on_the_results": {"notes": ["The bands are r²SCAN's, corrected by a fit to HSE06's own levels at 24 k-points. Near the edges the fit misses a point that is left out of it by about 17 meV, on average.", "The bands have a gap of 7.34 eV, against a gap of 6.07 eV in r²SCAN with spin–orbit coupling. HSE06 places f bands only roughly, so these results would be unreliable if the narrow f bands of Th lay near a band edge, which this calculation doesn't tell.", "Within 0.3 eV of their bottom, the conduction bands have minima at Γ (one valley).", "The sums count the calculated bands' states within 1.2 eV of the band edges, with BoltzTraP2's limit on the Fermi function's argument (fd._FD_XMAX) set to 60. For the second set, our script finds the mean squared velocity at each energy in bins of 0.005 meV, on up to eight randomly shifted k-meshes.", "BoltzTraP2 interpolated the bands from 87 k-points that symmetry leaves distinct, and misses further points near the edges by about 1 meV. The crystal's lattice planes lie up to 9.0 Å apart, so each k-point near a band edge was put on a line of 12 across the zone, at right angles to those planes. As a check, the sums were repeated with lines of half as many, with other random shifts. That changes the given tables of Seebeck coefficients and conductivities by 1% or less, with a coefficient's size taken as at least 86 μV/K and at most 500. A Seebeck mass is also null where the coefficient is under 10 μV/K in size.", "The remaining notes are on the crystal's structure and ground state.", "Another structure of this formula, one built by analogy with a form of UP₂O₇, in space group P2_12_12_1, lies 7 meV per atom below the crystal."]}, "run_times": {"this_property": ["r²SCAN+SOC single point with band energies, 5 runs (40 atoms, 3×3×3 k-mesh): from 23 s (bands at 4 k-points) to 1.7 min (bands at 26 k-points) on 16 vCPUs (Intel Xeon), summing to 3.8 min.", "Gaussian-process model of a hybrid's correction to the bands, 4 runs: 1 to 2 s each on 4 vCPUs (AMD EPYC), summing to 6 s.", "HSE06+SOC single point with band energies, 4 runs (40 atoms, 2×2×2 k-mesh, light settings): from 97 s (bands at 4 k-points) to 3.2 min (bands at 6 k-points) on 32 vCPUs (Intel Xeon), summing to 11 min.", "r²SCAN+SOC single point with band energies, 2 runs (40 atoms, 3×3×3 k-mesh): 2.7 min (bands at 36 k-points) and 8.6 min (bands at 35 k-points) on 16 vCPUs (Intel Xeon).", "BoltzTraP2, band interpolation and Boltzmann transport, 2 runs (40 atoms, 41 bands): 33 s (55 irreducible k-points) and 34 s (87 irreducible k-points) on 4 vCPUs (AMD EPYC).", "BoltzTraP2, band interpolation and search for valleys (40 atoms, 41 bands, 22 irreducible k-points): 3 s on 4 vCPUs (AMD EPYC).", "Together these used 9.7 vCPU-hours."]}}